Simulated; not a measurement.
{"formula": "Sr2Bi2O7", "space_group": "Imma", "property": "point defect", "of": {"defect": "W on Bi's site", "site": ["Bi", "4d", 0.25, 0.25, 0.75]}, "method": {"name": "r²SCAN supercell at one k-point, searched from several starting structures in PBEsol, relaxed in VASP, given its energies by single points in our DFT code, corrected for its size, and set against HSE06's band edges", "program": "VASP 6.6.1 for the supercells' structures, with our DFT code for their energies, our DFT code for the band edges and the permittivity, and pydefect 0.10.1 for the correction", "known_error": "Twenty donors' levels were 0.15 eV from measured ones on average, but the seven deeper than 0.1 eV were 0.4 off and the worst 1.4; formation energies were 0.5 eV off for Schottky and Frenkel pairs, nearly all in halides, and a like calculation of neutral oxygen vacancies was 0.8 eV off. All those tests but the oxygen vacancies' had VASP's energies for the supercells, and not our DFT code's. The cells weren't relaxed again in our DFT code, which would usually change the energies only slightly."}, "notes": ["Charges from +1 to −1 were calculated, in a supercell of 88 atoms whose images lie 11.1 Å apart. There, at one mean-value k-point, away from Γ, VASP relaxed eleven defect structures with PBEsol, and then, with r²SCAN, the best at each charge that the defect held. A relaxation stops, often at its first step in the second functional, once it is predicted to gain under 4 meV more in the first or 8 meV in the second, and that gain is counted. One that runs out of steps may have up to 50 meV left. The size correction (after Kumagai and Oba) uses a static permittivity of 15 to 24 by axis. Of two sites it is on the one that is lowest at a charge of +1, by 0.07 eV in PBEsol. Its other charges were started only there, and on another site its levels may differ.", "Only the nearest neighbours are listed, so longer bonds may be left out.", "Spin–orbit coupling is left out, though it is strong in the 5d shell of W, so any level or spin that involves that shell is less sure."], "caution": "Some of these results are doubtful; see the notes after them.", "values": {"host_band_gap_eV": 1.67, "stable_charges": [1, 0], "further_charges_may_be_stable": true, "transition_levels": [{"charges": "+1/0", "above_valence_band_eV": 1.66, "below_conduction_band_eV": 0.01, "kind": "shallow donor"}], "formation_energy_with_fermi_level_at_valence_band_top_eV": {"+1": -1.28, "0": 0.38}, "formation_energy_with_fermi_level_in_mid_gap_eV": -0.45, "growth_for_these_energies": {"chemical_potentials_from_elements_at_0_K_eV": {"W": -9.1, "Bi": -2.34}, "in_equilibrium_with": ["solid SrBi₂O₄ from the Materials Project", "solid SrBiO₃ from the Materials Project", "solid Sr₇W₄O₁₉ from the Materials Project"]}}, "structure": {"cell": {"a": 7.814, "b": 10.811, "c": 7.892}, "sites": [["Sr", "4a", 0, 0, 0], ["Sr", "4c", 0.25, 0.25, 0.25], ["Bi", "4b", 0, 0, 0.5], ["Bi", "4d", 0.25, 0.25, 0.75], ["O", "4e", 0, 0.25, 0.8526], ["O", "8h", 0, 0.0949, 0.2747], ["O", "16j", 0.2115, 0.1185, 0.5599]], "relaxed_in": "r²SCAN", "starting_structure": "a guess, made by putting other elements into another crystal's structure, and relaxing or resizing it with learned potentials"}, "ground_state": {"method": "r²SCAN", "program": "our DFT code", "energy_above_hull_meV_per_atom": 0, "magnetic_order": "none"}, "notes_on_the_results": {"notes": ["Aligned by the mean electrostatic potential, HSE06's valence-band top lies 0.79 eV below r²SCAN's, and its conduction-band bottom 0.14 eV above r²SCAN's, whose gap is 0.74 eV with the supercell's settings. These values leave out spin–orbit coupling, which widens the ground state's gap by 0.04 eV. Unless it is said below, a deep level stays put while those edges move, so its depth changes by that edge's shift.", "The formation energies and levels are from single points in our DFT code with r²SCAN, at the same k-point, on the structures that VASP relaxed: the perfect cell's and the defect's at a charge of +1. The elements' energies are our DFT code's too, as the chemical potentials are. The structures, the spins, the orbitals that decide which states count and the band masses are VASP's. So are r²SCAN's own gap and band edges above.", "The level (+1/0) is shallow: no deeper state of its electron was found by a search that began in PBEsol, and a hydrogen-like model with a calculated band mass of 0.3 free-electron masses binds it by roughly 0.013 eV.", "At a charge of +1, it has 6 O at 1.93 Å, where Bi had 6 O at 2.09 to 2.11 Å.", "By these energies the crystal can't form from O₂ at 1000 K and 1 bar (−1.10 eV for O), so the growth that needs the least of that gas is taken, whether or not it is the best.", "Where W has a partly filled d or f shell, its levels are less sure, since r²SCAN misplaces such a shell. At a charge of −1 the extra electrons spread widely from each of the search's usual starting structures that settled in PBEsol, whose conduction band lies too low. So four distorted starting structures were relaxed again at a k-point where that band lies 0.67 eV higher. None gave a settled structure with those electrons localised in the gap. A DX centre isn't ruled out.", "With the Fermi level less than 1.28 eV above the valence-band top its energy is below zero, so it would form until it had pushed the Fermi level back.", "The remaining notes are on the crystal's structure and ground state.", "At its size, the gap in r²SCAN is typically 20 to 40% too narrow, by our tests, and can be under half the real one."]}, "run_times": {"this_property": ["Our DFT code, r²SCAN single point (22 atoms, 3×3×3 k-mesh): 12 s on 4 vCPUs (AMD EPYC).", "Our DFT code, HSE06 single point with band energies (22 atoms, 48 k-points, bands at 3 k-points): 16 min on 16 vCPUs (AMD EPYC).", "Our DFT code, r²SCAN single point with band energies (22 atoms, 4×4×4 k-mesh, bands at 4 k-points): 23 s on 4 vCPUs (AMD EPYC).", "Our DFT code, r²SCAN DFPT Γ-point phonons, permittivity and Born charges with their ground state (22 atoms, 4×4×4 k-mesh, further k-points of its own for the field's response): 2.1 min on 16 vCPUs (AMD EPYC).", "pydefect, finite-size charge corrections, 11 runs: 2 to 4 s each on 4 vCPUs (AMD EPYC), summing to 30 s.", "Our DFT code, r²SCAN single point, 2 runs (88 atoms, 1 k-point): 94 s (charged cell) and 1.9 min on 4 vCPUs (Intel Xeon).", "Its runs, timed or not, include those on the perfect crystal, and any on an element, but not those behind its hull of competing phases."]}}